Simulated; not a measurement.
{"formula": "Ta4NbMo3", "space_group": "Pmmm", "property": "electric field gradients and quadrupole couplings", "method": {"name": "r²SCAN", "program": "dft", "known_error": "In our tests on 74 crystals, 83 quadrupole couplings of various elements lay typically 10% from the measured ones, and within 25% four times in five, though small ones can be far off."}, "notes": ["The gradients are for atoms at rest. Vzz is the tensor's principal value of largest size. A coupling is the size of eQVzz/h, for the isotope's tabulated quadrupole moment Q (Stone, IAEA, INDC(NDS)-0833, 2021). A site's number counts its element's sites in the structure's order.", "Spin–orbit coupling is left out, which can move the gradients at and beside Ta. In our tests it moved some heavy elements' by next to nothing, and Bi's in Bi₂Se₃ by over half."], "caution": "Some of these results are doubtful; see the notes after them.", "values": {"sites": {"Ta1": {"Vzz_1e21_V_per_m2": 11.1, "asymmetry": 0.56, "isotope": "181Ta", "quadrupole_coupling_size_MHz": 851, "highest_NQR_line_MHz": 177}, "Ta2": {"Vzz_1e21_V_per_m2": 2.23, "asymmetry": 1.0, "isotope": "181Ta", "quadrupole_coupling_size_MHz": 171, "highest_NQR_line_MHz": 32.7}, "Ta3": {"Vzz_1e21_V_per_m2": 3.61, "asymmetry": 0.96, "isotope": "181Ta", "quadrupole_coupling_size_MHz": 277, "highest_NQR_line_MHz": 53.5}, "Nb": {"Vzz_1e21_V_per_m2": 0.87, "asymmetry": 0.69, "Vzz_axis": "along a", "isotope": "93Nb", "quadrupole_coupling_size_MHz": 6.71, "highest_NQR_line_MHz": 1.07}, "Mo1": {"Vzz_1e21_V_per_m2": 0.53, "asymmetry": 0.91, "isotope": "95Mo", "quadrupole_coupling_size_MHz": 0.281, "highest_NQR_line_MHz": 0.075}, "Mo2": {"Vzz_1e21_V_per_m2": null}}}, "structure": {"cell": {"a": 3.237, "b": 4.571, "c": 9.17}, "sites": [["Ta", "1a", 0, 0, 0], ["Ta", "1c", 0, 0, 0.5], ["Ta", "2r", 0, 0.5, 0.2578], ["Nb", "1f", 0.5, 0.5, 0], ["Mo", "1h", 0.5, 0.5, 0.5], ["Mo", "2s", 0.5, 0, 0.2496]], "relaxed_in": "r²SCAN", "starting_structure": "a calculated one from the Alexandria database"}, "ground_state": {"method": "r²SCAN", "program": "dft", "energy_above_hull_meV_per_atom": 23, "magnetic_order": "none"}, "notes_on_the_results": {"notes": ["In 10²¹ V/m², Vzz comes out as +0.39 (asymmetry 0.35) at Mo2. That isn't given as a value, since it changes much with the k-points.", "At Nb, a coarser mesh of k-points changes the gradient by 14%.", "By Löwdin's projections, Nb's d orbitals hold 4.43 electrons, and dxy + dx²−y² − (dxz + dyz)/2 − dz² is −0.01, with z along the axis of Vzz. These counts move charge from anions to cations, so they compare only between sites with like neighbours, and to about 0.03 electron. A positive imbalance makes Vzz more positive, but uneven p orbitals, which aren't counted, often outweigh it.", "At Ta1, Ta2, Ta3 and Mo1, a coarser mesh of k-points may change the gradient by up to a quarter, or by 0.04 × 10²¹ V/m² where it is small.", "Where the asymmetry is near 1, Vzz's sign and axis say little."]}, "run_times": {"this_property": ["r²SCAN single point with electric field gradients, 2 runs (8 atoms): 12 s (1,300 k-points) and 18 s (2,808 k-points) on 16 vCPUs (AMD EPYC).", "r²SCAN single point (8 atoms, 640 k-points): 32 s on 4 vCPUs (AMD EPYC).", "Together these used 10 vCPU-minutes."]}}